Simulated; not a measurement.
{"formula": "SnGe2Te3", "space_group": "Immm", "property": "lattice thermal conductivity", "of": {"temperature_K": 300}, "method": {"name": "harmonic phonons by finite displacements in r²SCAN+rVV10", "program": "Our DFT code for the forces and phonopy 4.13 for the interpolation, with our own scripts for the force constants and sums", "known_error": "In our tests of r²SCAN, 11 of 136 crystals with a measured structure had an imaginary mode, and in 7 crystals whose lowest mode was at 20i to 73i cm⁻¹, VASP's lay within 9 cm⁻¹ of it."}, "notes": ["The electrons are smeared by 0.15 eV, which weakens any anomaly that comes from the Fermi surface.", "In a metal an imaginary mode can depend on the functional: in our test on a compound without moments, one of about 70i cm⁻¹ in r²SCAN was a real 75 in PBEsol.", "The k-points can move a metal's low modes far: in our tests a denser mesh raised one by half in one metal, and made a large imaginary one real in another.", "The values leave out spin–orbit coupling."], "caution": "Some of these results are doubtful; see the notes after them.", "values": {"conductivity_W_per_m_K": null}, "structure": {"cell": {"a": 4.287, "b": 6.089, "c": 12.898}, "sites": [["Sn", "2a", 0, 0, 0], ["Ge", "4i", 0, 0, 0.3347], ["Te", "2d", 0.5, 0, 0.5], ["Te", "4j", 0.5, 0, 0.1762]], "relaxed_in": "r²SCAN+rVV10", "starting_structure": "a calculated one from the Alexandria database"}, "ground_state": {"method": "r²SCAN+rVV10", "program": "our DFT code", "energy_above_hull_meV_per_atom": 47, "magnetic_order": "none"}, "notes_on_the_results": {"notes": ["No conductivity was calculated, since the Boltzmann equation needs every phonon to be real.", "The imaginary modes weren't calculated again with more k-points, although too few can make one where the bands are steep.", "There are imaginary modes at 3 of the 5 wavevectors that were calculated. The lowest calculated mode is 94i cm⁻¹ at Γ. It has 58% of its kinetic energy on Ge and 38% on Te, and moves the atoms mostly along b. Ge moves furthest. So the crystal, as calculated, would distort at 0 K, unless zero-point motion prevents it. Heat can make such a structure stable, which harmonic phonons can't show.", "The remaining notes are on the crystal's structure and ground state.", "Another structure of this formula, one from OQMD in space group P-3m1, lies 7 meV per atom below the crystal.", "The ground state's bands, in r²SCAN+rVV10, touch or overlap only slightly, and that functional can close a real gap."]}, "run_times": {"this_property": ["Our DFT code, r²SCAN+rVV10 single point (6 atoms, 512 k-points): 16 s on 4 vCPUs (AMD EPYC).", "Our DFT code, r²SCAN+rVV10 single point, 31 runs: from 16 s (6 atoms, 512 k-points) to 66 s (12 atoms, 256 k-points) on 16 vCPUs, summing to 16 min.", "phonopy, phonon spectrum and thermal properties from given force constants (6 atoms): 2 s on 4 vCPUs (AMD EPYC).", "phonopy, phonon density of states from given force constants (6 atoms): 1 s on 4 vCPUs (AMD EPYC).", "Together these used 4.3 vCPU-hours."]}}